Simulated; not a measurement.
{"formula": "CaBiO(PO4)", "space_group": "P-1", "property": "lattice thermal conductivity", "of": {"temperature_K": 600}, "method": {"name": "the phonons' Boltzmann equation with three-phonon, four-phonon and isotope scattering, and wave-like tunnelling between branches, on forces from r²SCAN", "program": "The DFT code, phono3py 4.13 and FourPhonon 1.3, with our own scripts for the force constants", "known_error": "In our test of r²SCAN near 300 K on 7 crystals with such strongly damped phonons, it was typically a factor of 1.4 from the measured value, and mostly too low."}, "notes": ["The crystal is taken as perfectly ordered, and any mixing of its elements on one kind of site, as in a solid solution, would usually lower the conductivity, and greatly if their masses differ widely.", "The conductivity is a mean over directions, for the perfect lattice as it is at 0 K, whether or not that survives to this temperature.", "The force constants were fitted to the forces in 142 randomly displaced supercells, with Born charges found by perturbation theory with r²SCAN.", "The strongest bonds set the cubic forces' share, which says little of a loosely held atom.", "The carriers' medians are weighted by the heat that each mode carries, and that of the free path needn't be the product of the other two. These medians follow whichever modes still carry the heat, so more scattering can raise them.", "Branches are counted from the lowest at each wavevector.", "The phonons' mesh has 441 wavevectors, and a listed mode's share of the heat is that of all its equivalent wavevectors together. The modes nearest Γ also stand for the longer waves that the mesh misses, so their shares, and those of the lowest frequencies, depend on the mesh. The four-phonon rates are sampled at random, so the lifetime and share of a mode that is scattered mostly that way can be far off.", "Tunnelling between branches is in the conductivity, and is left out of the shares of the heat and of the medians.", "Wavevectors q are in the reciprocal axes of the conventional cell.", "The vibrations are calculated without spin–orbit coupling, which can shift them with such heavy atoms.", "The remaining notes are on the crystal's structure and ground state.", "With spin–orbit coupling a gap in r²SCAN is usually too narrow, so it needn't be nearer the real one than the gap without."], "caution": "Some of these results are doubtful; see the notes after them.", "structure": {"cell": {"a": 5.569, "b": 6.676, "c": 6.923, "alpha": 106.25, "beta": 108.14, "gamma": 101.09}, "sites": [["Ca", "2i", 0.1677, 0.1047, 0.3208], ["Bi", "2i", 0.3918, 0.7286, 0.9488], ["P", "2i", 0.2009, 0.6671, 0.3808], ["O", "2i", 0.0202, 0.2307, 0.6075], ["O", "2i", 0.0869, 0.4234, 0.2302], ["O", "2i", 0.2484, 0.9991, 0.9628], ["O", "2i", 0.3775, 0.8036, 0.2984], ["O", "2i", 0.39, 0.6886, 0.6078]], "relaxed_in": "r²SCAN", "starting_structure": "a guess, made by putting other elements into another crystal's structure, and relaxing or resizing it with learned potentials"}, "values": {"conductivity_W_per_m_K": 1.6, "conductivity_by_axis_W_per_m_K": {"a": 1.6, "b": 1.4, "c": 1.6}, "principal_conductivities_W_per_m_K": [1.3, 1.6, 1.8], "isotopically_pure_conductivity_W_per_m_K": 1.6, "conductivity_in_100_nm_grains_W_per_m_K": 1.4, "conductivity_by_axis_within_one_100_nm_grain_W_per_m_K": {"a": 1.4, "b": 1.3, "c": 1.5}, "frequency_below_which_heat_is_carried_in_100_nm_grains_cm-1": {"50%": 48, "90%": 327}, "percent_of_heat_by_the_lowest_three_branches_in_100_nm_grains": 73, "lattice_thermal_diffusivity_mm2_per_s": 0.6, "isochoric_heat_capacity_MJ_per_m3_K": 2.65, "heat_carriers": {"median_free_path_nm": 10, "median_speed_km_per_s": 2.4, "median_lifetime_ps": 3.9, "percent_of_heat_capacity_that_carries_half_the_heat": 0.74}, "frequency_below_which_heat_is_carried_cm-1": {"50%": 43, "90%": 274}, "percent_of_heat_by_frequency_cm-1": {"0 to 100": 80, "100 to 200": 7, "200 to 300": 4, "300 to 400": 1, "400 to 500": 1, "500 to 600": 2, "over 600": 4}, "percent_of_heat_by_branch": {"1": 31, "2": 29, "3": 17, "4": 2, "5": 2, "6": 1, "7 to 48": 19}, "modes_that_carry_the_most_heat": [{"branch": 2, "at": "q = (0, 0, 1/7)", "equivalent_wavevectors": 2, "frequency_cm-1": 24, "speed_km_per_s": 3.8, "lifetime_ps": 15, "percent_of_heat": 2.9}, {"branch": 2, "at": "q = (1/9, 0, 0)", "equivalent_wavevectors": 2, "frequency_cm-1": 21, "speed_km_per_s": 2.7, "lifetime_ps": 29, "percent_of_heat": 2.7}, {"branch": 2, "at": "q = (1/9, 0, −1/7)", "equivalent_wavevectors": 2, "frequency_cm-1": 24, "speed_km_per_s": 3.0, "lifetime_ps": 21, "percent_of_heat": 2.5}, {"branch": 1, "at": "q = (0, 1/7, −1/7)", "equivalent_wavevectors": 2, "frequency_cm-1": 13, "speed_km_per_s": 2.7, "lifetime_ps": 22, "percent_of_heat": 2.2}, {"branch": 3, "at": "q = (0, 1/7, 0)", "equivalent_wavevectors": 2, "frequency_cm-1": 37, "speed_km_per_s": 4.4, "lifetime_ps": 7.2, "percent_of_heat": 1.9}, {"branch": 3, "at": "q = (1/9, 0, 0)", "equivalent_wavevectors": 2, "frequency_cm-1": 33, "speed_km_per_s": 4.4, "lifetime_ps": 7.4, "percent_of_heat": 1.9}, {"branch": 2, "at": "q = (0, 1/7, 0)", "equivalent_wavevectors": 2, "frequency_cm-1": 24, "speed_km_per_s": 3.0, "lifetime_ps": 13, "percent_of_heat": 1.6}, {"branch": 3, "at": "q = (0, 0, 1/7)", "equivalent_wavevectors": 2, "frequency_cm-1": 38, "speed_km_per_s": 4.7, "lifetime_ps": 4.9, "percent_of_heat": 1.4}], "heat_capacity_weighted_anharmonic_linewidth_percent_of_frequency": 6.6, "cubic_forces_at_classical_thermal_displacements_percent_of_harmonic": 19, "four_phonon_percent_of_heat_carrying_phonons_scattering": 20, "tunnelling_percent_of_conductivity": 29}, "ground_state": {"method": "r²SCAN", "program": "dft", "energy_above_hull_meV_per_atom": 0, "magnetic_order": "none"}, "notes_on_the_results": {"notes": ["The direction of the lowest principal value lies 32° from b.", "The conductivity would be 23% higher without four-phonon scattering, and unchanged in the relaxation-time approximation.", "Our own correction for the longest sound waves, which phono3py's mesh samples poorly, gives 11% of the conductivity.", "The grains' walls are taken to scatter every phonon. The conductivity in grains includes 0.46 W/(m K) of tunnelling, which was calculated again with the walls' scattering added to the modes' widths. The values by axis within one grain include tunnelling.", "Tunnelling isn't calculated again for the mean values without four-phonon scattering and with one isotope of each element, but is held at 0.46 W/(m K).", "By the fitted force constants, the lowest optical mode at Γ is 77 cm⁻¹, moving the atoms mostly along c, with 86% of its kinetic energy on Bi; and the lowest mode of the waves that double the cell, at q = (0, 1/2, 1/2), is 34 cm⁻¹, with 70% of its kinetic energy on Bi and 16% on O. Under 40 cm⁻¹ the fit can be off by tens of cm⁻¹, and can hide a weak instability. A mode can be low because its atoms are heavy, so these shares needn't show which atom is held most loosely.", "At 600 K its phonons are strongly damped. Heat then also shifts their frequencies, which is left out, and can change the value by a third or more.", "A separate calculation of its harmonic spectrum, by frozen waves, found no imaginary mode at its own wavevectors.", "The remaining notes are on the crystal's structure and ground state.", "Without spin–orbit coupling, a wide gap in r²SCAN of an oxide of Bi is typically within about 10% of the measured edge of absorption."]}, "run_times": {"this_property": ["Drawing of randomly displaced supercells: 2 s on 4 vCPUs (Intel Xeon).", "r²SCAN single point, 80 runs: from 6 s (64 atoms, 6 k-points) to 17 s (80 atoms, 6 k-points) on 16 vCPUs (AMD EPYC), summing to 16 min.", "r²SCAN single point, 66 runs: from 13 s (48 atoms, 4 k-points) to 29 s (64 atoms, 4 k-points) on 4 vCPUs (AMD EPYC), summing to 25 min.", "r²SCAN DFPT permittivity and Born charges with their ground state (16 atoms, 48 k-points, further k-points of its own for the field's response): 18 s on 16 vCPUs (AMD EPYC).", "phono3py and FourPhonon, phonon Boltzmann transport with three-phonon scattering and randomly sampled four-phonon processes, after a fit of force constants to given forces (16 atoms, 441 three-phonon q-points): 11 min on 16 vCPUs (AMD EPYC).", "Together these used 9.0 vCPU-hours."]}}